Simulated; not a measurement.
{"formula": "Ca2ScF7", "space_group": "P2_1/c", "property": "electric field gradients and quadrupole couplings", "method": {"name": "r²SCAN", "program": "dft", "known_error": "In our tests on 74 crystals, 83 quadrupole couplings of various elements lay typically 10% from the measured ones, and within 25% four times in five, though small ones can be far off."}, "notes": ["The gradients are for atoms at rest. Vzz is the tensor's principal value of largest size. A coupling is the size of eQVzz/h, for the isotope's tabulated quadrupole moment Q (Stone, IAEA, INDC(NDS)-0833, 2021). A site's number counts its element's sites in the structure's order.", "The remaining notes are on the crystal's structure and ground state.", "The gap of a halide in r²SCAN is typically 25 to 35% too narrow, by our tests."], "caution": "Some of these results are doubtful; see the notes after them.", "values": {"sites": {"Ca1": {"Vzz_1e21_V_per_m2": 1.24, "asymmetry": 0.97, "isotope": "43Ca", "quadrupole_coupling_size_MHz": 1.22, "highest_NQR_line_MHz": 0.236}, "Ca2": {"Vzz_1e21_V_per_m2": 1.7, "asymmetry": 0.9, "isotope": "43Ca", "quadrupole_coupling_size_MHz": 1.67, "highest_NQR_line_MHz": 0.327}, "Sc": {"Vzz_1e21_V_per_m2": -2.05, "asymmetry": 0.14, "Vzz_axis": "at 47° to its shortest bond (to F)", "isotope": "45Sc", "quadrupole_coupling_size_MHz": 10.9, "highest_NQR_line_MHz": 2.33}, "F1": {"Vzz_1e21_V_per_m2": 2.22, "asymmetry": 0.71}, "F2": {"Vzz_1e21_V_per_m2": 2.26, "asymmetry": 0.66}, "F3": {"Vzz_1e21_V_per_m2": -3.16, "asymmetry": 0.98}, "F4": {"Vzz_1e21_V_per_m2": 3.34, "asymmetry": 0.92}, "F5": {"Vzz_1e21_V_per_m2": -4.97, "asymmetry": 0.43}, "F6": {"Vzz_1e21_V_per_m2": 2.27, "asymmetry": 0.62}, "F7": {"Vzz_1e21_V_per_m2": -1.99, "asymmetry": 0.88}}}, "structure": {"cell": {"a": 5.235, "b": 11.656, "c": 7.903, "beta": 90.52}, "sites": [["Ca", "4e", 0.2306, 0.0623, 0.324], ["Ca", "4e", 0.2319, 0.721, 0.4458], ["Sc", "4e", 0.2785, 0.1267, 0.7852], ["F", "4e", 0.0043, 0.2425, 0.307], ["F", "4e", 0.0076, 0.1042, 0.5838], ["F", "4e", 0.1891, 0.5413, 0.2953], ["F", "4e", 0.2088, 0.1429, 0.0365], ["F", "4e", 0.363, 0.5741, 0.6276], ["F", "4e", 0.4958, 0.2241, 0.2927], ["F", "4e", 0.4942, 0.1039, 0.5695]], "relaxed_in": "r²SCAN", "starting_structure": "a guess, made by putting other elements into another crystal's structure, and relaxing or resizing it with learned potentials"}, "ground_state": {"method": "r²SCAN", "program": "dft", "energy_above_hull_meV_per_atom": 7, "magnetic_order": "none"}, "notes_on_the_results": {"notes": ["Among the atoms of Sc, Vzz lies along 2 different directions.", "Where the asymmetry is near 1, Vzz's sign and axis say little."]}, "run_times": {"this_property": ["r²SCAN single point with electric field gradients (40 atoms, 84 k-points): 29 s on 16 vCPUs (Intel Xeon)."]}}